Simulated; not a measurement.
{"formula": "Ni5B3", "space_group": "I4/mcm", "property": "orbital make-up of the electronic states", "method": {"name": "r²SCAN, with Löwdin's projections of the states", "program": "our DFT code", "known_error": "In our tests on 61 crystals, our DFT code and VASP agreed within 0.05 eV on a centre and 1 point on a share nine times in ten, but another choice of orbitals often changes a share by 10 to 60% of itself, and typically moves a centre by 0.1 eV, or by 0.3 for an early metal's d and 0.7 for a metal's p."}, "notes": ["Our DFT code projects the states on free atoms' orbitals, made orthogonal by Löwdin's method, and our own script averages over energy, so counts and shares are approximate.", "A shell's centre is the mean energy of the middle 80% of its filled states, over all its element's atoms, and its marks are the means around their 10% and 90% points. Its count includes its share of the bonds, so a formally empty shell has one too.", "Energies are from the Fermi level, and states are counted down to −12 eV, or −17 for B 2p. A shell may have gaps between its marks, so its centre is a mean and needn't be a level. Weight in a distant band can pull a mark far out, and the centre too.", "Densities of states are of both spins, and are converged to about 5%, except beside narrow peaks and in dips. Those at the Fermi level are averaged over about 0.1 eV, so beside a steep edge they take in its tail.", "The rest of the states lies in shells that aren't named, such as most elements' outer s, or in no orbital, as between the atoms. Most metals' empty p shells aren't projected on, so their neighbours' counts and shares take in part of that weight."], "values": {"filled_shells": {"Ni 3d": {"electrons_per_atom": 8.8, "centre_eV": -2.55, "lower_mark_eV": -5.0, "upper_mark_eV": -0.9}, "B 2p": {"electrons_per_atom": 2.7, "centre_eV": -5.21, "lower_mark_eV": -8.9, "upper_mark_eV": -2.0}}, "states_at_the_fermi_level_per_eV_per_atom": 0.45, "mean_states_per_eV_per_atom_in_ranges_from_the_fermi_level": {"−1.5 to 0 eV": 1.12, "−0.3 to 0 eV": 0.43, "0 to 0.3 eV": 0.43, "0 to 1.5 eV": 0.36}, "shares_at_the_fermi_level_percent": {"Ni 3d": 71, "B 2p": 22, "the rest": 7}, "states_at_the_fermi_level_per_eV_per_atom_of_its_element": {"Ni 3d": 0.51, "B 2p": 0.26}}, "structure": {"cell": {"a": 5.155, "c": 10.156}, "sites": [["Ni", "4c", 0, 0, 0], ["Ni", "16l", 0.1726, 0.6726, 0.147], ["B", "4a", 0, 0, 0.25], ["B", "8h", 0.3775, 0.8775, 0]], "relaxed_in": "r²SCAN", "starting_structure": "a calculated one, made by putting other elements into a structure from the Materials Project or the Crystallography Open Database and relaxing it with the learned potential PET-OMat"}, "ground_state": {"method": "r²SCAN", "program": "our DFT code", "energy_above_hull_meV_per_atom": 38, "magnetic_order": "none"}, "notes_on_the_results": {"notes": ["Within 1.5 eV of the Fermi level the density of states, per eV and atom and averaged over about 0.1 eV, is highest (2.12) at −1.40 eV. It stays above half of that from −2.08 to −0.78 eV, which reaches beyond those 1.5 eV. Within 1.5 eV of the Fermi level it is lowest (0.20) at +1.30 eV."]}, "run_times": {"this_property": ["Our DFT code, r²SCAN single point with density of states (16 atoms, 8×8×8 k-mesh, 14×14×14 k-mesh for the density of states): 22 s on 16 vCPUs (AMD EPYC)."]}}